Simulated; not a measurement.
{"formula": "Ba2Sn", "space_group": "Fm-3m", "property": "barrier to an ion's migration", "of": {"ion": "Ba", "charge": 2, "mechanism": "vacancy", "path": "the easiest"}, "method": {"name": "HSE06 in a supercell, on paths from nudged elastic bands in the learned potential PET-MAD", "program": "The DFT code, with UPET 0.3.1 and ASE 3.30 for the paths", "known_error": "In our tests on 21 barriers of charged defects in insulators, nearly all of them vacancies, HSE06 missed the measured one by 0.16 eV on average and was too low in 17, where r²SCAN missed by 0.13 eV."}, "notes": ["The barrier is the least energy, above the lowest form of one isolated vacancy, at which the hops that were found join into an endless path. The energy to make the vacancy, its binding to other defects, and zero-point motion are left out.", "The supercell has 48 atoms and repeats every 14.6 Å, with the crystal's lattice held. The vacancy is made by removing Ba²⁺, against a uniform background charge, so no polaron goes with it. The lattice is r²SCAN's, and HSE06's own could give another barrier. The potential has no notion of charge, so its own energies may be those of another charge.", "The potential's own figures come from structures that the learned potential PET-MAD relaxed and DFT didn't. The potential was trained on r²SCAN, and has no notion of charge.", "HSE06 samples the supercell's whole zone with a mesh of 2 k-points.", "The search follows a limited number of forms and hops, and can miss a lower path.", "Fixed settings of the search for hops, unless a run says otherwise: BFGS relaxes the defect's forms to 0.015 eV/Å or for 150 steps, whichever comes first. Each hop is first relaxed halfway along, in up to 5 of the roomiest ways past the atoms in between. Only hops that may bear on a barrier, and a few more, get a band, by one of those ways. Another way gets one only if its middle lies below that band's top, so a lower way can be missed. A band starts with 5 to 9 images between its ends, and has springs of 1 eV/Å² and the improved tangent. FIRE moves it to 0.3 eV/Å or for 25 steps, and then, with its top image climbing and looser limits for the others, to 0.04 eV/Å or for 80 steps. A band that passes a resting place is split there. A top image that hasn't settled is then moved on its own, by BFGS. A hop is given up if its ends relax to other places, if over 0.12 eV/Å is left on its top image, or if an atom jumps over 2.2 Å between images. In a larger cell BFGS relaxes each form and saddle to 0.01 eV/Å or for 110 steps, with a saddle kept from moving along its unstable mode, or along its band if none is found. It counts as lost there if its fastest atom's distance to one of its 4 nearest neighbours changes by over 0.3 Å. Any band still running 120 minutes into the search is stopped, and so is any relaxation at 180 minutes.", "Fixed settings of the denser bands in PET-MAD: up to 12 hops that still have no saddle, and may decide the easiest path or the barrier that was asked for, get such bands from two starts, and keep the lower. Those have 7 to 35 images between their ends, whatever number the run has set, and springs of 5 eV/Å². FIRE moves them whole for up to 250 steps, and only then do their top images climb, by BFGS. They are given up 220 minutes into the search, and in this potential the search's other two limits on time are 180 minutes longer than usual.", "Fixed settings of DFT's correction of a hop: it takes up to 10 quasi-Newton steps, which start from the potential's force constants and move no atom over 0.2 Å. They end once the next is predicted to change the energy by under 0.02 eV, or 0.06 after the last that is allowed, and that change is added. A saddle whose first forces reach 0.15 eV/Å (rms) is also tested by a step off it, if any step is left. HSE06 takes its own such steps after the semilocal functional's, from that one's geometry and force constants wherever it has settled the cell.", "The values leave out spin–orbit coupling."], "caution": "Some of these results are doubtful; see the notes after them.", "structure": {"cell": {"a": 8.425}, "sites": [["Ba", "8c", 0.25, 0.25, 0.25], ["Sn", "4a", 0, 0, 0]], "relaxed_in": "r²SCAN", "starting_structure": "a calculated one from the Alexandria database"}, "values": {"barrier_eV": 0.51, "path_crosses_the_crystal": "in all three directions", "hops_calculated_in_DFT": [{"between": "two Ba sites", "length_Å": 4.21, "direction": "along ⟨100⟩", "saddle_above_the_lowest_form_eV": 0.51}], "neighbours_of_the_moving_ion": {"at_the_limiting_saddle": "2 Sn at 3.38 Å and 8 Ba at 4.60 to 4.65 Å", "nearest_other_atom_there": "Sn at 5.18 Å", "nearest_Sn_there_had_they_not_moved": "2.98 Å", "nearest_Sn_when_it_is_on_its_lattice_site": "4 at 3.65 Å"}, "by_the_learned_potential_alone": {"barrier_without_size_correction_eV": 0.49, "energies_along_the_limiting_hop_without_size_correction_eV": [0.0, 0.1, 0.29, 0.43, 0.49, 0.44, 0.3, 0.11, 0.0], "limiting_hop_bows_by_Å": 0.0}}, "ground_state": {"method": "r²SCAN", "program": "dft", "energy_above_hull_meV_per_atom": 44, "magnetic_order": "none"}, "notes_on_the_results": {"notes": ["The barrier isn't corrected for the strain between the defect and its periodic copies, which is often worth 0.1 eV. The potential's correction, from a cell of 192 atoms (23.8 Å), wasn't applied, since not every form and saddle could be followed into that cell. By a sum over point charges, the charge's interaction with its copies makes the barrier too high by about 0.4 eV divided by the static permittivity, which wasn't calculated.", "For comparison, r²SCAN by the DFT code puts the limiting saddle 0.53 eV above the same form of the vacancy, in the same supercell, where HSE06 has 0.51. r²SCAN's forces were already small for the saddle, which it left as the potential had relaxed it.", "On the vacancy as r²SCAN had relaxed it, HSE06 found forces of 0.03 eV/Å (rms), for which the change from relaxing, under 0.02 eV, was only estimated. On the saddle as the potential had relaxed it, HSE06 found forces of 0.05 eV/Å (rms), and took 1 step, which moved atoms by up to 0.05 Å.", "Of 2 candidate hops, the potential has a finished band for 1. Those with no finished band include one of 5.96 Å along ⟨110⟩, whose roughly relaxed middle lies at 1.67 eV.", "In the supercell the potential has 0.49 eV for the saddle that limits its own easiest path, and on the same structures, with no atom moved, a second potential, PET-OMat, has 0.46 eV.", "The remaining notes are on the crystal's structure and ground state.", "The crystal lies 44 meV per atom above another structure of this formula, one from the Materials Project in space group Pnma.", "In r²SCAN, a gap as narrow as this crystal's is often half the real one, or less."]}, "run_times": {"this_property": ["HSE06 single point (3 atoms, 4×4×4 k-mesh): 8 s on 16 vCPUs (Intel Xeon).", "HSE06 single point, 3 runs (47 atoms, 2 k-points, charged cell): 39 s to 2.1 min each on 32 vCPUs (Intel Xeon), summing to 3.5 min.", "r²SCAN single point, 4 runs: from 4 s (3 atoms, 4×4×4 k-mesh) to 55 s (47 atoms, 2 k-points, charged cell) on 4 vCPUs (Intel Xeon), summing to 2.6 min.", "The learned potential PET-MAD, relaxations and nudged elastic bands for a vacancy's hops, then single points of the smaller cell in PET-OMat (47 atoms, at least 1 path, minima and saddles relaxed again with 191 atoms): 4.4 min on 16 vCPUs (AMD EPYC).", "The learned potential PET-MAD, finite-difference Hessian to precondition DFT's steps, 2 runs (47 atoms): 25 s each on 4 vCPUs (AMD EPYC).", "Together these used 3.3 vCPU-hours."]}}